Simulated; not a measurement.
{"formula": "PbHgI2", "space_group": "R3m", "property": "spin–orbit splittings at the band edges", "method": {"name": "r²SCAN with spin–orbit coupling", "program": "dft", "known_error": "In our tests on 11 semiconductors with no atom heavier than tellurium, r²SCAN's split-off energies were typically 5% under the measured ones (in Carrier and Wei, arXiv:cond-mat/0403409), while its gaps are usually too narrow, and its spin splittings have had only one test against measurement (Sakano et al., arXiv:1205.3005)."}, "notes": ["The bands, and so the gap, were made self-consistent with spin–orbit coupling, with no atom moved.", "The remaining notes are on the crystal's structure and ground state.", "Without spin–orbit coupling, the gap in r²SCAN+rVV10 of a halide of Tl or Pb is typically about 10% too narrow.", "With spin–orbit coupling a gap in r²SCAN+rVV10 is usually too narrow, so it needn't be nearer the real one than the gap without."], "caution": "The crystal's structure or ground state is in some doubt; see the notes after the results.", "values": {"r²SCAN_gap_without_the_coupling_eV": 2.12, "r²SCAN_gap_with_the_coupling_eV": 1.36, "valence_top_at": "Γ", "conduction_bottom_at": "Γ", "valence_spin_splitting_meV": 0, "valence_spin_splitting_coefficient_α_eV_Å": "under 0.05", "conduction_spin_splitting_meV": 0, "conduction_spin_splitting_coefficient_α_eV_Å": 0.07}, "structure": {"cell": {"a": 4.488, "c": 28.693}, "sites": [["Pb", "3a", 0, 0, 0], ["Hg", "3a", 0, 0, 0.1669], ["I", "3a", 0, 0, 0.4004], ["I", "3a", 0, 0, 0.5995]], "relaxed_in": "r²SCAN+rVV10", "starting_structure": "a calculated one from the Alexandria database"}, "ground_state": {"method": "r²SCAN+rVV10", "program": "dft", "energy_above_hull_meV_per_atom": 99, "magnetic_order": "none"}, "notes_on_the_results": {"notes": ["Without the coupling, the conduction edge at Γ has three levels within 931 meV. With it, the second pair of levels there lies 1.46 eV higher than the first, and the third 2.21 eV higher. The closest fit to one threefold level has a split-off energy of 1.66 eV. That doesn't count as a value, since levels so far apart may be unrelated, and fit by chance.", "Without the coupling, the valence edge isn't a threefold level that lies clear of the other bands, so it gets no split-off energy.", "Spins at the valence edge: the band's two branches lie within 1 meV of each other. Near Γ they have no splitting that is linear in k, or one with a coefficient under 0.05 eV Å. The fit gives about 0.037, which is too small to be resolved here.", "Spins at the conduction edge: the band's two branches lie within 1 meV of each other. Near Γ they part by 2αk, with a linear coefficient α of 0.07 eV Å across [0 0 1] and next to nothing along it. The spins circle round the point at right angles to k, in Rashba's pattern. Their component along any one axis makes up at most 50% of their squared length, with each direction of k weighted by its splitting squared. Rashba's pattern makes up 100% of the spins' squared length, with the same weights.", "The remaining notes are on the crystal's structure and ground state.", "The crystal's strongest bonds, judged by their lengths, formed layers before its relaxation, and now form a three-dimensional network."]}, "run_times": {"this_property": ["r²SCAN single point, 2 runs (4 atoms): 8 s (50 k-points) and 18 s (338 k-points) on 4 vCPUs (Intel Xeon).", "r²SCAN single point with band energies, 2 runs (4 atoms, 50 k-points): 10 s (bands at 7 k-points) and 17 s (bands at 48 k-points) on 4 vCPUs (Intel Xeon).", "r²SCAN+SOC single point with band energies (4 atoms, 50 k-points, with a search for the band edges over many further k-points): 15 s on 16 vCPUs (Intel Xeon).", "Together these used 7.5 vCPU-minutes."]}}